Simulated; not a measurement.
{"formula": "GaAtBr", "space_group": "P1", "property": "electric field gradients and quadrupole couplings", "method": {"name": "r²SCAN+rVV10", "program": "dft", "known_error": "In our tests on 74 crystals, 83 quadrupole couplings of various elements lay typically 10% from the measured ones, and within 25% four times in five, though small ones can be far off."}, "notes": ["The gradients are for atoms at rest. Vzz is the tensor's principal value of largest size. A coupling is the size of eQVzz/h, for the isotope's tabulated quadrupole moment Q (Stone, IAEA, INDC(NDS)-0833, 2021). A site's number counts its element's sites in the structure's order.", "Spin–orbit coupling is left out, which can move the gradients at and beside At. In our tests it moved some heavy elements' by next to nothing, and Bi's in Bi₂Se₃ by over half.", "We haven't compared a gradient at At1 and At2 with measurement, so the known error doesn't cover it.", "The remaining notes are on the crystal's structure and ground state.", "Nearly all the compounds of At from which the hull is built are copies of like elements' compounds, so a missing competing phase is likelier than usual.", "Spin–orbit coupling, left out unless a result names it, is strong in At. In our r²SCAN tests it raised four astatides' formation energies by 0.2 eV per At atom, lowered KAtF₄'s by as much, and narrowed the astatides' gaps by up to 0.9 eV.", "The gap in r²SCAN+rVV10 is typically 20 to 30% too narrow, by our tests.", "With spin–orbit coupling a gap in r²SCAN+rVV10 is usually too narrow, so it needn't be nearer the real one than the gap without."], "structure": {"cell": {"a": 5.268, "b": 6.643, "c": 6.836, "alpha": 81.79, "beta": 82.7, "gamma": 82.27}, "sites": [["Ga", "1a", 0, 0, 0], ["Ga", "1a", 0.3281, 0.147, 0.1321], ["At", "1a", 0.1394, 0.7257, 0.7577], ["At", "1a", 0.6667, 0.84, 0.3075], ["Br", "1a", 0.22, 0.3824, 0.3585], ["Br", "1a", 0.6653, 0.2678, 0.8627]], "relaxed_in": "r²SCAN+rVV10", "starting_structure": "a guess, made by putting other elements into another crystal's structure, with its cell estimated from like compounds, by learned potentials and a fit to DFT's volumes"}, "values": {"sites": {"Ga1": {"Vzz_1e21_V_per_m2": -10.4, "asymmetry": 0.65, "isotope": "69Ga", "quadrupole_coupling_size_MHz": 43.2, "highest_NQR_line_MHz": 23.1}, "Ga2": {"Vzz_1e21_V_per_m2": -11.2, "asymmetry": 0.62, "isotope": "69Ga", "quadrupole_coupling_size_MHz": 46.3, "highest_NQR_line_MHz": 24.6}, "At1": {"Vzz_1e21_V_per_m2": 139, "asymmetry": 0.07}, "At2": {"Vzz_1e21_V_per_m2": -115, "asymmetry": 0.07}, "Br1": {"Vzz_1e21_V_per_m2": 39.0, "asymmetry": 0.05, "Vzz_axis": "towards a neighbouring Ga", "isotope": "79Br", "quadrupole_coupling_size_MHz": 291, "highest_NQR_line_MHz": 146}, "Br2": {"Vzz_1e21_V_per_m2": -30.1, "asymmetry": 0.38, "Vzz_axis": "at 90° to its shortest bond (to Ga)", "isotope": "79Br", "quadrupole_coupling_size_MHz": 224, "highest_NQR_line_MHz": 115}}}, "ground_state": {"method": "r²SCAN+rVV10", "program": "dft", "energy_above_hull_meV_per_atom": 14, "magnetic_order": "none"}, "notes_on_the_results": {"notes": ["By Löwdin's projections, Br1's p orbital along the axis of Vzz holds 1.55 electrons, and the two across it 1.91 each on average; Br2's p orbital along the axis of Vzz holds 1.92 electrons, and the two across it 1.65 each on average. These counts move charge from anions to cations, so they compare only between sites with like neighbours, and to about 0.03 electron. In our tests such counts followed large changes of a gradient, but not always those of about 10%."]}, "run_times": {"this_property": ["r²SCAN+rVV10 single point with electric field gradients (6 atoms, 175 k-points): 19 s on 16 vCPUs (Intel Xeon).", "r²SCAN+rVV10 single point (6 atoms, 175 k-points): 27 s on 16 vCPUs (Intel Xeon).", "Together these used 12 vCPU-minutes."]}}